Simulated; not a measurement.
{"formula": "BiWSbO6", "space_group": "C2", "property": "relaxed structure and formation energy", "method": {"name": "r²SCAN", "program": "dft", "known_error": "On oxides and halides in our tests, it missed measured formation enthalpies by 0.07 eV per atom and volumes by 1% on average. Its competing phases and elements may have used any of our builds. Put on one zero, their energies agreed within 0.13 meV per atom in nine of ten, but about one magnetic run in fifty ended in another state."}, "notes": ["A learned potential took the relaxation's first steps, and DFT finished it. No distortion of lower symmetry was looked for, except any that an order of spins or orbitals brings, so the crystal may be unstable against one.", "The values with spin–orbit coupling rest on a further run, with no atom moved. All the others leave it out. In our tests on four compounds of Pb, formation energies lay 0.12 eV per atom below measured enthalpies on average without the coupling, and 0.03 below with it.", "The hull is built from a list of measured and predicted phases of these elements, in the same method. Most of those were relaxed by a learned potential and then loosely by DFT, which in a few left the potential's cell as it was.", "In our tests the cohesive energies of 22 transition metals missed by 0.4 eV per atom on average, and a compound carries its elements' errors in proportion.", "Without spin–orbit coupling, which lowers free atoms of Tl, Pb, Bi and Po, the cohesive energy is too high.", "A label such as W1 counts that element's sites, in the structure's order.", "Our list of phases has no other structure of this formula, so none was compared.", "With spin–orbit coupling a gap in r²SCAN is usually too narrow, so it needn't be nearer the real one than the gap without."], "structure": {"cell": {"a": 16.363, "b": 5.648, "c": 5.505, "beta": 90.09}, "sites": [["Bi", "4c", 0.1756, 0, 0.0138], ["W", "2a", 0, 0.5661, 0], ["W", "2b", 0, 0.07, 0.5], ["Sb", "4c", 0.1727, 0.4658, 0.4877], ["O", "4c", 0.0089, 0.3619, 0.7523], ["O", "4c", 0.0082, 0.8689, 0.7466], ["O", "4c", 0.1128, 0.1397, 0.4663], ["O", "4c", 0.1099, 0.6403, 0.0331], ["O", "4c", 0.2447, 0.3163, 0.239], ["O", "4c", 0.2563, 0.8139, 0.2592]], "relaxed_in": "r²SCAN", "before_relaxation": {"source": "a calculated one from the Materials Project", "space_group": "C2", "cell": {"a": 16.729, "b": 5.481, "c": 5.414, "beta": 90.73}, "sites": [["Bi", "4c", 0.1705, 0, 0.0285], ["W", "2a", 0, 0.5563, 0], ["W", "2b", 0, 0.0595, 0.5], ["Sb", "4c", 0.1758, 0.4949, 0.4596], ["O", "4c", 0.0215, 0.3439, 0.7556], ["O", "4c", 0.0215, 0.8482, 0.7493], ["O", "4c", 0.1071, 0.1285, 0.4164], ["O", "4c", 0.1072, 0.6193, 0.0929], ["O", "4c", 0.2402, 0.3098, 0.2111], ["O", "4c", 0.2455, 0.7974, 0.2973]]}}, "values": {"formation_energy_eV_per_atom": -1.825, "energy_above_hull_meV_per_atom": 13, "cohesive_energy_eV_per_atom": 5.14, "band_gap_eV": 2.36, "gap_is_direct": false, "least_direct_gap_eV": 2.62, "density_g_per_cm3": 7.97, "volume_Å3_per_atom": 14.13, "magnetic_order": "none", "formation_energy_with_spin_orbit_eV_per_atom": -1.762, "band_gap_with_spin_orbit_eV": 2.23, "least_direct_gap_with_spin_orbit_eV": 2.47, "dimensions_of_bonding": 3, "is_polar": true, "nearest_neighbours_Å": {"W–O": 1.77, "Sb–O": 1.99, "Bi–O": 2.16}, "neighbours": {"Bi": "6 O at 2.16 to 2.81 Å [2 more O at 3.19 to 3.28 Å]", "W1 and W2": "6 O (4 at 1.77 to 1.90 and 2 at 2.16 to 2.21 Å) [WO₆ octahedron, uneven bonds, angles 79 to 100°]", "Sb": "6 O (3 at 1.99 to 2.09 and 3 at 2.71 to 2.88 Å) [SbO₃ trigonal pyramid; 1 more O at 3.11 Å]", "O1 and O2": "2 W (1 at 1.77 to 1.79 and 1 at 2.16 to 2.21 Å) (167° apart)", "O3": "1 W at 1.90 Å, 1 Sb at 2.09 Å (W–O–Sb 129°) and 1 Bi at 2.81 Å", "O4": "1 W at 1.85 Å, 1 Bi at 2.30 Å (W–O–Bi 130°) and 1 Sb at 2.88 Å", "O5 and O6": "2 Sb (1 at 1.99 to 2.01 and 1 at 2.71 to 2.83 Å) and 2 Bi (1 at 2.16 to 2.17 and 1 at 2.45 to 2.58 Å)"}, "shortest_distances_of_other_pairs_Å": {"W–Sb": 3.6, "Bi–Sb": 3.7, "Bi–Bi": 3.73, "Bi–W": 3.78, "Sb–Sb": 3.79, "W–W": 3.93}, "lowest_mixture_of_other_formulas": [{"formula": "WSb2O6", "space_group": "P-1", "share_of_atoms": 0.5, "formation_energy_eV_per_atom": -1.832}, {"formula": "Bi2WO6", "space_group": "Pca2_1", "share_of_atoms": 0.5, "formation_energy_eV_per_atom": -1.844, "structure_is_from": "the Materials Project"}], "energy_above_that_mixture_meV_per_atom": 13}, "notes_on_the_results": {"notes": ["Through its 6 O, Bi shares edges with 2 Bi and 4 Sb, and corners with 2 W and 2 Sb. Through its 6 O, each W shares corners with 2 Bi, 4 W (W–O–W 167°) and 2 Sb. Through its 6 O, Sb shares edges with 4 Bi and 2 Sb, and corners with 2 Bi and 2 W.", "The formation energy is relative to rhombohedral Bi, bcc W, rhombohedral Sb and O₂ molecules.", "No moments survive from a start with parallel spins.", "The band gap is indirect, from a point near k = (1, 0.33, −0.5) to a point near k = (1, 0, −0.13). The least direct gap lies at a point near k = (0.56, 0, −0.21). Here k is in the reciprocal axes of the conventional cell.", "Without spin–orbit coupling, a wide gap in r²SCAN of an oxide of Bi is typically within about 10% of the measured edge of absorption."]}, "run_times": {"relaxation_and_ground_state": ["The learned potential PET-MAD, first guess at the structure, which DFT may not use (18 atoms): 12 s on 4 vCPUs (AMD EPYC).", "r²SCAN single point, 3 runs (18 atoms): from 10 s (24 k-points) to 42 s (192 k-points) on 4 vCPUs, summing to 78 s.", "r²SCAN relaxation (18 atoms, 36 k-points, 13 steps): 32 s on 4 vCPUs (AMD EPYC 9R45).", "r²SCAN single point with band energies, 2 runs (18 atoms, 36 k-points): 20 s (bands at 50 k-points) and 53 s (bands at 95 k-points) on 4 vCPUs.", "r²SCAN+SOC single point with band energies (18 atoms, 24 k-points, bands at 14 k-points): 56 s on 4 vCPUs (Intel Xeon 6975P-C).", "r²SCAN+SOC single point with band energies (18 atoms, 24 k-points, with a search for the band edges over many further k-points): 4 s on one H100 GPU.", "Together these used 17 vCPU-minutes and 4 s of an H100."]}}